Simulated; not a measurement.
{"guest": "Zn", "face": "ZrSi₂(021)", "about": "Zn in place of Si, from the face inwards. That bears on whether it gathers at the face of a growing film of ZrSi2, or is buried in it. The face was cut from the crystal with a = 3.70, b = 14.79, c = 3.67 Å, with Si outermost.", "method": "Plane-wave PAW DFT in VASP 6.6.1, with its usual datasets at 450 eV. rev-vdW-DF2 made the structures, from the proposals of the learned potential PET-MAD. RPBE, BEEF-vdW and r²SCAN+rVV10 are single points on those, with all lengths scaled to each one's own lattice. The face is an ideal one, in a small cell with no other defect, and energies are electronic unless they say otherwise. The slab is Zr16Si32, 12.2 Å thick with its lowest 16 atoms held, in a cell of 0.61 nm² by 25.7 Å. Its k-mesh is 3×3 for structures and 4×5 shifted for energies, which are extrapolated from a Gaussian smearing of 0.2 eV, and have a dipole correction. The slab's runs have no spin, and each state was tested for a magnet from one start in rev-vdW-DF2. Against rev-vdW-DF2's, lengths are +0.7% in RPBE, +0.0% in BEEF-vdW, -0.2% in r²SCAN+rVV10. The guest is counted from solid Zn, and the atom that it replaces from solid Si, which needn't be in equilibrium with this compound.", "search": "One Si atom was replaced in each of 4 of its planes, which belong to 2 unlike sublattices. Energies are compared within each. At each site, PET-MAD relaxed 32 starts up to 1.5 Å off the site, and DFT the lowest one or two that stayed within 2.4 Å of it and left the other atoms on theirs. Any structure in which whole planes of the film had slid was set aside, even if lower, since these values are for the unfaulted film. The guest may be lower between the atoms, on top of the face, or where a neighbour has filled the site, none of which is sought here, and nor is any barrier.", "known_errors": ["Our check against measurements, mostly quoted ones, had only lone atoms in pure metals, with no halogen and only two on a lattice site. It added the interstitials' zero-point energies. For the deepest H's energy against the enthalpy of solution in the bulk, in 14 cases (H), rev-vdW-DF2 was off by a mean 0.11 eV (24% of their mean size), and by 21% in the changes between them, which met our mark. The first figure is 42% in RPBE, 52% in BEEF-vdW and 23% in r²SCAN+rVV10. For the face's state against the deepest, beside the enthalpy of segregation, in 15 cases (C, S, Si and H), rev-vdW-DF2 was off by a mean 0.29 eV (23% of their mean size), and by 56% in the changes between them, which missed our mark. The first figure is 25% in RPBE, 25% in BEEF-vdW and 30% in r²SCAN+rVV10. Those on a lattice site were off by 0.70 eV (50%) and 0.75 eV (79%), against measurements that we had marked beforehand as weak.", "In random samples, the differences between a case's states and tops moved by a mean 0.01 eV (1% of their mean size) and at most 0.10 eV, in 174 cases, with two more k-points each way in rev-vdW-DF2. Lone atoms' formation energies then moved by a mean 0.01 eV (1% of their mean size) and at most 0.14 eV, in 171 cases. The Bader charges' grid wasn't tested.", "Our DFT code, a second code with its own datasets, differed on the energies between states and tops by a mean 0.02 eV (1% of their mean size) and at most 0.14 eV, in 122 cases, and in r²SCAN+rVV10 by a mean 0.02 eV (1% of their mean size) and at most 0.15 eV, in 122 cases. It didn't repeat the formation energies.", "On lattice sites, a larger slab moved those differences in rev-vdW-DF2 by a mean 0.11 eV (13% of their mean size) and at most 0.53 eV, in 18 cases, and the formation energies by a mean 0.09 eV (5% of their mean size) and at most 0.59 eV, in 20 cases.", "Between the atoms, a larger slab moved those differences in rev-vdW-DF2 by a mean 0.08 eV (4% of their mean size) and at most 0.37 eV, in 9 cases, and the formation energies by a mean 0.05 eV (4% of their mean size) and at most 0.20 eV, in 9 cases.", "With three times the starts, on the same potential, 1 of 119 states and 1 of 15 tops were new or over 0.05 eV lower."], "sites": [{"site_under_the_outermost_atoms_Å": 0.0, "sublattice": "A", "the_guest_lies": "in the site", "formation_energy_eV": {"rev-vdW-DF2": 0.53, "RPBE": 0.48, "BEEF-vdW": 0.38, "r²SCAN+rVV10": 0.72, "range": "0.34 eV, 64% of their mean size", "signs": "agree"}, "energy_over_that_at_5.6_Å_eV": {"rev-vdW-DF2": -0.19, "RPBE": -0.25, "BEEF-vdW": -0.37, "r²SCAN+rVV10": 0.04, "range": "0.41 eV, 193% of their mean size", "signs": "differ"}, "in_rev-vdW-DF2": {"move_off_the_site_Å": 0.55, "height_over_the_clean_face's_outermost_atoms_Å": 0.47, "nearest_neighbours_Å": {"Si": [2.67], "Zr": [2.86, 2.87]}, "bader_charge_e": -0.21, "largest_move_of_a_film_atom_Å": 0.15, "it_and_its_neighbours_Å": "Zn 0.00 0.00 0.47; Si 0.12 0.04 -2.20; Zr -1.06 -2.16 -1.09; Zr -1.90 1.50 -1.08"}}, {"site_under_the_outermost_atoms_Å": 0.4, "sublattice": "B", "the_guest_lies": "in the site", "formation_energy_eV": {"rev-vdW-DF2": 0.41, "RPBE": 0.36, "BEEF-vdW": 0.34, "r²SCAN+rVV10": 0.47, "range": "0.13 eV, 33% of their mean size", "signs": "agree"}, "energy_over_that_at_5.3_Å_eV": {"rev-vdW-DF2": -0.33, "RPBE": -0.37, "BEEF-vdW": -0.4, "r²SCAN+rVV10": -0.3, "range": "0.10 eV, 29% of their mean size", "signs": "agree"}, "in_rev-vdW-DF2": {"move_off_the_site_Å": 0.25, "height_over_the_clean_face's_outermost_atoms_Å": -0.58, "nearest_neighbours_Å": {"Si": [2.51, 2.51], "Zr": [2.82, 2.82, 2.95]}, "bader_charge_e": -0.2, "largest_move_of_a_film_atom_Å": 0.1, "it_and_its_neighbours_Å": "Zn 0.00 0.00 -0.58; Si 0.49 2.06 -1.93; Si 1.31 -1.67 -1.93; Zr -2.30 1.45 -1.32; Zr -1.46 -2.30 -1.31; Zr 2.83 0.61 -1.12"}}, {"site_under_the_outermost_atoms_Å": 5.3, "sublattice": "B", "the_guest_lies": "in the site", "formation_energy_eV": {"rev-vdW-DF2": 0.74, "RPBE": 0.73, "BEEF-vdW": 0.74, "r²SCAN+rVV10": 0.77, "range": "0.04 eV, 5% of their mean size", "signs": "agree"}, "in_rev-vdW-DF2": {"move_off_the_site_Å": 0.03, "height_over_the_clean_face's_outermost_atoms_Å": -5.3, "nearest_neighbours_Å": {"Si": [2.6, 2.6, 2.61, 2.61], "Zr": [2.87, 2.88, 2.89, 2.9]}, "bader_charge_e": -0.2, "largest_move_of_a_film_atom_Å": 0.1, "it_and_its_neighbours_Å": "Zn 0.00 0.00 -5.30; Si -1.20 1.62 -3.66; Si -0.39 -1.98 -3.66; Si 1.23 -1.62 -6.94; Si 0.42 1.99 -6.95; Zr -1.06 -0.24 -7.96; Zr -2.72 -0.61 -4.59; Zr 1.49 2.28 -4.31; Zr 2.32 -1.43 -4.31"}}, {"site_under_the_outermost_atoms_Å": 5.6, "sublattice": "A", "the_guest_lies": "in the site", "formation_energy_eV": {"rev-vdW-DF2": 0.72, "RPBE": 0.73, "BEEF-vdW": 0.75, "r²SCAN+rVV10": 0.68, "range": "0.07 eV, 10% of their mean size", "signs": "agree"}, "in_rev-vdW-DF2": {"move_off_the_site_Å": 0.15, "height_over_the_clean_face's_outermost_atoms_Å": -5.64, "nearest_neighbours_Å": {"Si": [2.43, 2.45], "Zr": [2.74, 2.74, 2.75, 2.75]}, "bader_charge_e": -0.54, "largest_move_of_a_film_atom_Å": 0.15, "it_and_its_neighbours_Å": "Zn 0.00 0.00 -5.64; Si 2.17 0.48 -6.60; Si 0.64 0.14 -3.29; Zr -1.83 1.52 -4.27; Zr -1.01 -2.15 -4.27; Zr -0.17 1.89 -7.63; Zr 0.65 -1.78 -7.63"}}], "doubts": ["Some of these results are doubtful; see the notes after them."], "notes_on_the_results": {"doubts": ["The state at 0.0 Å isn't the lowest that was found. A structure with the guest over 2.4 Å from the site lies 0.49 eV lower, in rev-vdW-DF2 on the structures' mesh, and such structures weren't sought for themselves."]}, "run_times": ["rev-vdW-DF2 single points on a crystal at several volumes in VASP, 3 runs (2 to 6 atoms): 395 to 877 s each on 16 vCPUs (AMD EPYC).", "RPBE single points on a crystal at several volumes in VASP, 3 runs (2 to 6 atoms): 23 to 248 s each on 16 vCPUs (AMD EPYC, Intel Xeon).", "BEEF-vdW single points on a crystal at several volumes in VASP, 3 runs (2 to 6 atoms): 263 to 932 s each on 16 vCPUs (AMD EPYC, Intel Xeon).", "r²SCAN+rVV10 single points on a crystal at several volumes in VASP, 3 runs (2 to 6 atoms): 166 to 2,069 s each on 16 vCPUs (AMD EPYC).", "a search with the learned potential PET-MAD, 5 runs (48 atoms): 36 to 54 s each on 16 vCPUs (AMD EPYC).", "rev-vdW-DF2 relaxation of a slab in VASP, with the learned potential PET-MAD choosing the steps, 7 runs (48 atoms): 374 to 1,784 s each on 16 vCPUs (AMD EPYC, Intel Xeon).", "rev-vdW-DF2 single point on a slab in VASP, with Bader's charges by critic2, 5 runs (48 atoms): 431 to 1,995 s each on 16 vCPUs (AMD EPYC, Intel Xeon).", "RPBE, BEEF-vdW and r²SCAN+rVV10 single points on a slab in VASP, 5 runs (48 atoms): 2,679 to 5,618 s each on 16 vCPUs (AMD EPYC, Intel Xeon).", "rev-vdW-DF2 test for spin in VASP, 5 runs (48 atoms): 939 to 3,932 s each on 16 vCPUs (AMD EPYC, Intel Xeon)."]}